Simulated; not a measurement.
{"formula": "LiOsWO6", "space_group": "P4_2nm", "property": "effective masses", "method": {"name": "r²SCAN without spin–orbit coupling or phonons, as the bare bands' conductivity masses, averaged over each edge's carriers at 300 K", "program": "The DFT code and BoltzTraP2 26.3.1", "known_error": "We have no test on magnets or on bands as narrow as its holes', whose masses depend strongly on the functional, and whose real carriers often hop as small polarons."}, "notes": ["A carrier's mass is the harmonic mean over directions.", "The distance to the next band is the least at one k-point, among the states within 0.1 eV of the edge.", "Spin–orbit coupling on its heavy atoms can change the masses markedly.", "The moments are held in their order, which a real crystal may have lost at 300 K. Another order, even of nearly the same energy, can halve or double a heavy mass.", "Values are capped at 50 mₑ. A heavier mass is only rough, and the interpolation's noise can make it far too light.", "The remaining notes are on the crystal's structure and ground state.", "The magnetic orders were compared without spin–orbit coupling, which is strong on Os, and can change which is lowest.", "r²SCAN can choose the wrong magnetic order, or give one to a crystal that really has none."], "caution": "Some of these results are doubtful; see the notes after them.", "structure": {"cell": {"a": 4.692, "c": 8.881}, "sites": [["Li", "2a", 0, 0, 0], ["Os", "2a", 0, 0, 0.3262], ["W", "2a", 0, 0, 0.6696], ["O", "4c", 0.1832, 0.1832, 0.498], ["O", "4c", 0.2097, 0.2097, 0.1772], ["O", "4c", 0.208, 0.208, 0.8133]], "relaxed_in": "r²SCAN", "starting_structure": "a calculated one from the Alexandria database"}, "values": {"electron_mass_mₑ": 2.2, "electron_masses_by_direction_mₑ": {"in the ab plane": 1.5, "along c": "over 50"}, "electron_density_of_states_mass_mₑ": 5.7, "effective_density_of_conduction_states_at_300_K_per_cm3": 3.4e+20, "distance_to_the_next_conduction_band_of_its_spin_eV": 0.0, "hole_mass_mₑ": 3.0, "hole_masses_by_direction_mₑ": {"in the ab plane": 2.7, "along c": 4.0}, "hole_density_of_states_mass_mₑ": 6.8, "effective_density_of_valence_states_at_300_K_per_cm3": 4.5e+20, "distance_to_the_next_valence_band_of_its_spin_eV": 0.0}, "ground_state": {"method": "r²SCAN", "program": "dft", "energy_above_hull_meV_per_atom": 38, "magnetic_order": "antiferromagnetic"}, "notes_on_the_results": {"notes": ["Electrons: 1.48 mₑ in the ab plane and 270 along c, with a harmonic mean of 2.21. Their density-of-states mass, with all bands and valleys, is 5.69 mₑ. Two bands of one spin meet at the edge, to within 5 meV.", "The gap of these bands, 0.80 eV, is well under HSE06's, 1.86, so their edges may be other states than the real ones, or have other shapes.", "The magnetic cell is twice as large as the crystal's primitive cell. That folds the bands, so the next band can be the same one, brought from another wavevector.", "The remaining notes are on the crystal's structure and ground state.", "Without a U, the gap in r²SCAN of a compound with moments on an open d shell can be several times too narrow."]}, "run_times": {"this_property": ["r²SCAN single point with band energies, 6 runs (36 atoms, 128 k-points, spin-polarised): from 34 s (bands at 1 k-point) to 6.5 min (bands at 320 k-points) on 16 vCPUs (Intel Xeon), summing to 22 min.", "BoltzTraP2, band interpolation and Boltzmann transport (36 atoms, 20 bands, 366 irreducible k-points): 6 s on 4 vCPUs (AMD EPYC).", "Together these used 5.9 vCPU-hours."]}}